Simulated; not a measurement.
{"material": "amorphous Ta₀.₉Sm₀.₁O₂.₄ on GaN", "family": "amorphous insulators on GaN and silicon carbide", "design": {"channel": "GaN", "host": "Ta", "guest": "Sm", "share": 0.1, "nitrogen": 0}, "what": "one periodic stack of amorphous Ta₀.₉Sm₀.₁O₂.₄ and GaN(0001), with two interfaces", "formula": "Ga120Sm3Ta27H18N120O81", "method": "Quenched from the melt with the learned potential PET-MAD, and partly relaxed in r²SCAN (our DFT code) with the channel's inner planes held. The barriers use this stack's line-up, HSE06 edges for the channel, and dielectric-dependent PBE0 edges for the vibrating glass. The channel is two mirrored halves, whose backs are capped with hydrogen and face each other across a gap.", "check_against_measurements": {"summary": "Barriers for holes were compared with 18 photoemission values from three groups, mostly of simple oxides on GaN. A change of insulator within one group's values was 0.63 eV off, against 1.03 eV for predicting no change, but among the metal oxides alone it was hardly better than predicting no change. Barriers for electrons failed the same check (1.6 eV off, no better than no change), and oxynitrides, the interface's own dipole and the other properties are unchecked.", "properties": {"barrier for holes": {"bar": "missed, with an error in a change of 0.63 eV, where 0.5 was allowed and predicting no change gives 1.03", "least_change_taken_as_resolved": "0.65 eV"}}, "failed": {"barrier for electrons": "an error in a change of 1.63 eV, against a bar of 0.50 and 1.60 for predicting no change"}}, "known_limit": "Against 12 measured cases on GaN and SiC, ten of this method's conduction edges were within about 0.8 eV, as often high as low. MgO's was about 3 eV too low, and that of an oxide of Al and Ti 1.5 eV too high. So a change in the barrier for electrons between insulators was no better than predicting none. Where our DFT code holds a lanthanide's 4f shell in the core, it uses pslibrary's PAW files with an added f projector. That projector was set by agreement with VASP, so a repeat in VASP isn't wholly independent.", "caveats": ["The learned potential treated Sm as Y. DFT has Sm with its 4f shell in the core, so the edges leave out any 4f levels.", "By our own rule, a cell is partly crystallised if its cations' strongest Bragg peak is over half a perfect crystal's. Glassy ones have 0.15 to 0.4 of it, and some lie between.", "The hybrid's gaps of these glasses can miss those of real films by about 2 eV either way. Silica's is 9.9 eV against a measured 8.9 (Afanas'ev and Stesmans, 2000), and MgO's barriers on GaN are 2.3 eV for holes and 0.1 for electrons, against a measured 1.2 and 2.8 (Supardan and colleagues, 2019)."], "against_photoemission": "This very pair wasn't compared. In the check's Ta₂O₅ on GaN, the insulator's conduction edge over the channel's valence edge is 0.78 eV above one group's measured value, and the barrier for holes is 0.44 eV above one group's measured value. This design may miss by another amount.", "quench_ps": 13.8, "partly_crystallised": false, "strongest_bragg_peak_of_the_cations": 0.348, "barriers_ev": {"electrons": 1.315, "holes": 1.202}, "r2scan_gap_at_one_k_point_ev": 2.109, "largest_force_left_ev_angstrom": 0.096, "structure_from_learned_potential": {"lattice_angstrom": [[9.567, 5.524, 0.0], [-9.567, 5.524, 0.0], [0.0, 0.0, 46.972]], "sites_fractional": [["Ga", 0.0061, 0.5081, 0.5961], ["Ga", 0.1711, 0.838, 0.5981], ["Ga", 0.005, 0.0081, 0.5994], ["Ga", 0.1682, 0.341, 0.596], ["Ga", 0.3372, 0.6702, 0.594], ["Ga", 0.3349, 0.1776, 0.5969], ["Ga", 0.5043, 0.505, 0.5987], ["Ga", 0.6651, 0.8425, 0.5987], ["Ga", 0.5042, 0.0138, 0.5983], ["Ga", 0.6719, 0.3439, 0.5978], ["Ga", 0.8372, 0.6777, 0.5964], ["Ga", 0.8376, 0.1795, 0.5986], ["N", 0.1708, 0.674, 0.5823], ["N", 0.3344, 0.0082, 0.5848], ["N", 0.1655, 0.172, 0.5829], ["N", 0.3389, 0.5025, 0.5832], ["N", 0.501, 0.8443, 0.5837], ["N", 0.5052, 0.3407, 0.5837], ["N", 0.6674, 0.6761, 0.5842], ["N", 0.8365, 0.0084, 0.5862], ["N", 0.6717, 0.1762, 0.5836], ["N", 0.8387, 0.5104, 0.584], ["N", 0.0067, 0.843, 0.5846], ["N", 0.0019, 0.3397, 0.5827], ["Ga", 0.1667, 0.6677, 0.5414], ["Ga", 0.3336, 0.0009, 0.5427], ["Ga", 0.166, 0.1667, 0.542], ["Ga", 0.3343, 0.4994, 0.5418], ["Ga", 0.5009, 0.8356, 0.5421], ["Ga", 0.5009, 0.3344, 0.5423], ["Ga", 0.6661, 0.6679, 0.5426], ["Ga", 0.8342, 0.0014, 0.5433], ["Ga", 0.6676, 0.1679, 0.5424], ["Ga", 0.8338, 0.501, 0.5422], ["Ga", 0.0015, 0.8353, 0.5426], ["Ga", 0.9998, 0.3336, 0.5418], ["N", 0.0, 0.5, 0.5284], ["N", 0.1667, 0.8333, 0.5284], ["N", 0.0, 0.0, 0.5284], ["N", 0.1667, 0.3333, 0.5284], ["N", 0.3333, 0.6667, 0.5284], ["N", 0.3333, 0.1667, 0.5284], ["N", 0.5, 0.5, 0.5284], ["N", 0.6667, 0.8333, 0.5284], ["N", 0.5, 0.0, 0.5284], ["N", 0.6667, 0.3333, 0.5284], ["N", 0.8333, 0.6667, 0.5284], ["N", 0.8333, 0.1667, 0.5284], ["Ga", 0.0, 0.5, 0.4867], ["Ga", 0.1667, 0.8333, 0.4867], ["Ga", 0.0, 0.0, 0.4867], ["Ga", 0.1667, 0.3333, 0.4867], ["Ga", 0.3333, 0.6667, 0.4867], ["Ga", 0.3333, 0.1667, 0.4867], ["Ga", 0.5, 0.5, 0.4867], ["Ga", 0.6667, 0.8333, 0.4867], ["Ga", 0.5, 0.0, 0.4867], ["Ga", 0.6667, 0.3333, 0.4867], ["Ga", 0.8333, 0.6667, 0.4867], ["Ga", 0.8333, 0.1667, 0.4867], ["N", 0.1667, 0.6667, 0.4731], ["N", 0.3333, 1.0, 0.4731], ["N", 0.1667, 0.1667, 0.4731], ["N", 0.3333, 0.5, 0.4731], ["N", 0.5, 0.8333, 0.4731], ["N", 0.5, 0.3333, 0.4731], ["N", 0.6667, 0.6667, 0.4731], ["N", 0.8333, 1.0, 0.4731], ["N", 0.6667, 0.1667, 0.4731], ["N", 0.8333, 0.5, 0.4731], ["N", 0.0, 0.8333, 0.4731], ["N", 1.0, 0.3333, 0.4731], ["Ga", 0.1667, 0.6667, 0.4315], ["Ga", 0.3333, 1.0, 0.4315], ["Ga", 0.1667, 0.1667, 0.4315], ["Ga", 0.3333, 0.5, 0.4315], ["Ga", 0.5, 0.8333, 0.4315], ["Ga", 0.5, 0.3333, 0.4315], ["Ga", 0.6667, 0.6667, 0.4315], ["Ga", 0.8333, 1.0, 0.4315], ["Ga", 0.6667, 0.1667, 0.4315], ["Ga", 0.8333, 0.5, 0.4315], ["Ga", 0.0, 0.8333, 0.4315], ["Ga", 1.0, 0.3333, 0.4315], ["N", 0.0, 0.5, 0.4178], ["N", 0.1667, 0.8333, 0.4178], ["N", 0.0, 0.0, 0.4178], ["N", 0.1667, 0.3333, 0.4178], ["N", 0.3333, 0.6667, 0.4178], ["N", 0.3333, 0.1667, 0.4178], ["N", 0.5, 0.5, 0.4178], ["N", 0.6667, 0.8333, 0.4178], ["N", 0.5, 0.0, 0.4178], ["N", 0.6667, 0.3333, 0.4178], ["N", 0.8333, 0.6667, 0.4178], ["N", 0.8333, 0.1667, 0.4178], ["Ga", 0.0, 0.5, 0.3762], ["Ga", 0.1667, 0.8333, 0.3762], ["Ga", 0.0, 0.0, 0.3762], ["Ga", 0.1667, 0.3333, 0.3762], ["Ga", 0.3333, 0.6667, 0.3762], ["Ga", 0.3333, 0.1667, 0.3762], ["Ga", 0.5, 0.5, 0.3762], ["Ga", 0.6667, 0.8333, 0.3762], ["Ga", 0.5, 0.0, 0.3762], ["Ga", 0.6667, 0.3333, 0.3762], ["Ga", 0.8333, 0.6667, 0.3762], ["Ga", 0.8333, 0.1667, 0.3762], ["N", 0.1667, 0.6667, 0.3625], ["N", 0.3333, 1.0, 0.3625], ["N", 0.1667, 0.1667, 0.3625], ["N", 0.3333, 0.5, 0.3625], ["N", 0.5, 0.8333, 0.3625], ["N", 0.5, 0.3333, 0.3625], ["N", 0.6667, 0.6667, 0.3625], ["N", 0.8333, 1.0, 0.3625], ["N", 0.6667, 0.1667, 0.3625], ["N", 0.8333, 0.5, 0.3625], ["N", 0.0, 0.8333, 0.3625], ["N", 1.0, 0.3333, 0.3625], ["H", 0.3333, 1.0, 0.3408], ["H", 0.1667, 0.1667, 0.3408], ["H", 0.3333, 0.5, 0.3408], ["H", 0.5, 0.8333, 0.3408], ["H", 0.6667, 0.6667, 0.3408], ["H", 0.6667, 0.1667, 0.3408], ["H", 0.8333, 0.5, 0.3408], ["H", 0.0, 0.8333, 0.3408], ["H", 1.0, 0.3333, 0.3408], ["Ga", 0.9994, 0.4935, 0.9998], ["Ga", 0.1637, 0.8284, 0.0028], ["Ga", 0.0029, 0.0017, 0.0016], ["Ga", 0.168, 0.3307, 0.9985], ["Ga", 0.3328, 0.662, 0.0042], ["Ga", 0.3368, 0.1627, 0.9985], ["Ga", 0.5003, 0.5, 0.0001], ["Ga", 0.6687, 0.8297, 0.0023], ["Ga", 0.4992, 0.9948, 0.0006], ["Ga", 0.6667, 0.3267, 0.0005], ["Ga", 0.8346, 0.6646, 0.0002], ["Ga", 0.8332, 0.1603, 0.9981], ["N", 0.1628, 0.6596, 0.0148], ["N", 0.3332, 0.9965, 0.0141], ["N", 0.1736, 0.1681, 0.0129], ["N", 0.3324, 0.4944, 0.0146], ["N", 0.5015, 0.8298, 0.0146], ["N", 0.5017, 0.3324, 0.0124], ["N", 0.6673, 0.6622, 0.0141], ["N", 0.8338, 0.9986, 0.0147], ["N", 0.6666, 0.1591, 0.0137], ["N", 0.8335, 0.4964, 0.0133], ["N", 0.9993, 0.8327, 0.0141], ["N", 0.0, 0.3263, 0.0128], ["Ga", 0.1653, 0.6651, 0.056], ["Ga", 0.3338, 0.0004, 0.0554], ["Ga", 0.1684, 0.1677, 0.0548], ["Ga", 0.333, 0.4982, 0.0557], ["Ga", 0.5008, 0.8337, 0.056], ["Ga", 0.5001, 0.3332, 0.0547], ["Ga", 0.6667, 0.6658, 0.0555], ["Ga", 0.8336, 0.0009, 0.0556], ["Ga", 0.6674, 0.1654, 0.0551], ["Ga", 0.8336, 0.4996, 0.055], ["Ga", 0.9994, 0.8334, 0.0556], ["Ga", 1.0, 0.3319, 0.0546], ["N", 0.0, 0.5, 0.0689], ["N", 0.1667, 0.8333, 0.0689], ["N", 0.0, 0.0, 0.0689], ["N", 0.1667, 0.3333, 0.0689], ["N", 0.3333, 0.6667, 0.0689], ["N", 0.3333, 0.1667, 0.0689], ["N", 0.5, 0.5, 0.0689], ["N", 0.6667, 0.8333, 0.0689], ["N", 0.5, 0.0, 0.0689], ["N", 0.6667, 0.3333, 0.0689], ["N", 0.8333, 0.6667, 0.0689], ["N", 0.8333, 0.1667, 0.0689], ["Ga", 0.0, 0.5, 0.1106], ["Ga", 0.1667, 0.8333, 0.1106], ["Ga", 0.0, 0.0, 0.1106], ["Ga", 0.1667, 0.3333, 0.1106], ["Ga", 0.3333, 0.6667, 0.1106], ["Ga", 0.3333, 0.1667, 0.1106], ["Ga", 0.5, 0.5, 0.1106], ["Ga", 0.6667, 0.8333, 0.1106], ["Ga", 0.5, 0.0, 0.1106], ["Ga", 0.6667, 0.3333, 0.1106], ["Ga", 0.8333, 0.6667, 0.1106], ["Ga", 0.8333, 0.1667, 0.1106], ["N", 0.1667, 0.6667, 0.1242], ["N", 0.3333, 1.0, 0.1242], ["N", 0.1667, 0.1667, 0.1242], ["N", 0.3333, 0.5, 0.1242], ["N", 0.5, 0.8333, 0.1242], ["N", 0.5, 0.3333, 0.1242], ["N", 0.6667, 0.6667, 0.1242], ["N", 0.8333, 1.0, 0.1242], ["N", 0.6667, 0.1667, 0.1242], ["N", 0.8333, 0.5, 0.1242], ["N", 0.0, 0.8333, 0.1242], ["N", 1.0, 0.3333, 0.1242], ["Ga", 0.1667, 0.6667, 0.1659], ["Ga", 0.3333, 1.0, 0.1659], ["Ga", 0.1667, 0.1667, 0.1659], ["Ga", 0.3333, 0.5, 0.1659], ["Ga", 0.5, 0.8333, 0.1659], ["Ga", 0.5, 0.3333, 0.1659], ["Ga", 0.6667, 0.6667, 0.1659], ["Ga", 0.8333, 1.0, 0.1659], ["Ga", 0.6667, 0.1667, 0.1659], ["Ga", 0.8333, 0.5, 0.1659], ["Ga", 0.0, 0.8333, 0.1659], ["Ga", 1.0, 0.3333, 0.1659], ["N", 0.0, 0.5, 0.1795], ["N", 0.1667, 0.8333, 0.1795], ["N", 0.0, 0.0, 0.1795], ["N", 0.1667, 0.3333, 0.1795], ["N", 0.3333, 0.6667, 0.1795], ["N", 0.3333, 0.1667, 0.1795], ["N", 0.5, 0.5, 0.1795], ["N", 0.6667, 0.8333, 0.1795], ["N", 0.5, 0.0, 0.1795], ["N", 0.6667, 0.3333, 0.1795], ["N", 0.8333, 0.6667, 0.1795], ["N", 0.8333, 0.1667, 0.1795], ["Ga", 0.0, 0.5, 0.2212], ["Ga", 0.1667, 0.8333, 0.2212], ["Ga", 0.0, 0.0, 0.2212], ["Ga", 0.1667, 0.3333, 0.2212], ["Ga", 0.3333, 0.6667, 0.2212], ["Ga", 0.3333, 0.1667, 0.2212], ["Ga", 0.5, 0.5, 0.2212], ["Ga", 0.6667, 0.8333, 0.2212], ["Ga", 0.5, 0.0, 0.2212], ["Ga", 0.6667, 0.3333, 0.2212], ["Ga", 0.8333, 0.6667, 0.2212], ["Ga", 0.8333, 0.1667, 0.2212], ["N", 0.1667, 0.6667, 0.2348], ["N", 0.3333, 1.0, 0.2348], ["N", 0.1667, 0.1667, 0.2348], ["N", 0.3333, 0.5, 0.2348], ["N", 0.5, 0.8333, 0.2348], ["N", 0.5, 0.3333, 0.2348], ["N", 0.6667, 0.6667, 0.2348], ["N", 0.8333, 1.0, 0.2348], ["N", 0.6667, 0.1667, 0.2348], ["N", 0.8333, 0.5, 0.2348], ["N", 0.0, 0.8333, 0.2348], ["N", 1.0, 0.3333, 0.2348], ["H", 0.3333, 1.0, 0.2565], ["H", 0.1667, 0.1667, 0.2565], ["H", 0.3333, 0.5, 0.2565], ["H", 0.5, 0.8333, 0.2565], ["H", 0.6667, 0.6667, 0.2565], ["H", 0.6667, 0.1667, 0.2565], ["H", 0.8333, 0.5, 0.2565], ["H", 0.0, 0.8333, 0.2565], ["H", 1.0, 0.3333, 0.2565], ["O", 0.0037, 0.7138, 0.903], ["O", 0.7232, 0.9761, 0.9091], ["O", 0.1951, 0.3658, 0.9588], ["O", 0.5815, 0.9736, 0.7714], ["Ta", 0.4033, 0.153, 0.9216], ["O", 0.8293, 0.1499, 0.9573], ["Ta", 0.1692, 0.5335, 0.7577], ["Ta", 0.7156, 0.9423, 0.7508], ["O", 0.328, 0.642, 0.6327], ["O", 0.8368, 0.7099, 0.6352], ["O", 0.3081, 0.6449, 0.7363], ["Ta", 0.9972, 0.3639, 0.6629], ["O", 0.6281, 0.8952, 0.7168], ["O", 0.8455, 0.2354, 0.6374], ["O", 0.532, 0.7897, 0.8202], ["O", 0.757, 0.4662, 0.7439], ["Ta", 0.4374, 0.0654, 0.7824], ["O", 0.7724, 0.5498, 0.688], ["O", 0.7834, 0.631, 0.8003], ["Ta", 0.4155, 0.2404, 0.718], ["O", 0.9792, 0.4545, 0.9609], ["Ta", 0.8253, 0.3326, 0.9392], ["O", 0.903, 0.0907, 0.7436], ["O", 0.3034, 0.6751, 0.9135], ["O", 0.251, 0.5949, 0.7982], ["O", 0.6604, 0.7375, 0.6814], ["Ta", 0.8389, 0.6584, 0.9222], ["O", 0.7312, 0.0777, 0.8486], ["O", 0.097, 0.6546, 0.7766], ["O", 0.0854, 0.8303, 0.8038], ["Ta", 0.5263, 0.4675, 0.8811], ["O", 0.9969, 0.0354, 0.9638], ["O", 0.1177, 0.0662, 0.8468], ["O", 0.3491, 0.8854, 0.8059], ["Ta", 0.0891, 0.8184, 0.7606], ["O", 0.3684, 0.4648, 0.9045], ["O", 0.2569, 0.3841, 0.8285], ["O", 0.5386, 0.226, 0.6899], ["O", 0.6734, 0.2873, 0.9627], ["Sm", 0.6337, 0.559, 0.7616], ["O", 0.0451, 0.5192, 0.6345], ["O", 0.1605, 0.799, 0.9639], ["O", 0.8021, 0.4692, 0.9205], ["O", 0.6688, 0.6168, 0.9037], ["O", 0.5367, 0.5172, 0.6379], ["Ta", 0.6347, 0.9809, 0.814], ["Ta", 0.8365, 0.9713, 0.9414], ["O", 0.0558, 0.2541, 0.6826], ["Ta", 0.6812, 0.0861, 0.8871], ["O", 0.2031, 0.8344, 0.8564], ["Ta", 0.6505, 0.2115, 0.6609], ["Ta", 0.2262, 0.6885, 0.6561], ["O", 0.8425, 0.6718, 0.9616], ["O", 0.2752, 0.9333, 0.7558], ["O", 0.4901, 0.5793, 0.8554], ["O", 0.899, 0.7908, 0.8505], ["Ta", 0.3984, 0.5812, 0.821], ["O", 0.5072, 0.3384, 0.9121], ["Ta", 0.1821, 0.7206, 0.8166], ["Sm", 0.0842, 0.9175, 0.8837], ["O", 0.4969, 0.9081, 0.8729], ["Ta", 0.6946, 0.6148, 0.6606], ["O", 0.4798, 0.53, 0.7936], ["Ta", 0.8829, 0.511, 0.7161], ["Ta", 0.3081, 0.8116, 0.944], ["O", 0.6956, 0.8409, 0.9632], ["Ta", 0.1686, 0.1938, 0.657], ["O", 0.3606, 0.1495, 0.9601], ["O", 0.6825, 0.0657, 0.6773], ["O", 0.9933, 0.5857, 0.8333], ["O", 0.1127, 0.5482, 0.6835], ["O", 0.5863, 0.1291, 0.8093], ["O", 0.0084, 0.9351, 0.7635], ["O", 0.2989, 0.9065, 0.9106], ["O", 0.2758, 0.6543, 0.8481], ["O", 0.8427, 0.3522, 0.6859], ["O", 0.1055, 0.151, 0.7972], ["Ta", 0.091, 0.161, 0.7579], ["O", 0.4644, 0.9508, 0.9617], ["O", 0.1613, 0.3541, 0.7587], ["O", 0.5243, 0.0755, 0.6358], ["O", 0.4059, 0.2945, 0.8573], ["O", 0.8341, 0.2512, 0.9027], ["O", 0.3257, 0.6614, 0.9644], ["O", 0.7093, 0.778, 0.7586], ["O", 0.7949, 0.9927, 0.7983], ["Ta", 0.3157, 0.7822, 0.8783], ["O", 0.688, 0.4841, 0.8579], ["O", 0.1852, 0.8117, 0.6372], ["O", 0.0008, 0.4587, 0.7361], ["O", 0.4838, 0.5277, 0.9612], ["O", 0.5527, 0.1235, 0.906], ["O", 0.4897, 0.4222, 0.7263], ["O", 0.8994, 0.8747, 0.9168], ["O", 0.1436, 0.3356, 0.6354], ["O", 0.0016, 0.7072, 0.7272], ["O", 0.2402, 0.1079, 0.9041], ["Sm", 0.9559, 0.9314, 0.8113], ["O", 0.3551, 0.1555, 0.8022], ["O", 0.0324, 0.0329, 0.6393], ["Ta", 0.5918, 0.8725, 0.6748], ["Ta", 0.2677, 0.2204, 0.8294], ["O", 0.494, 0.182, 0.7498], ["O", 0.398, 0.8071, 0.6771], ["O", 0.2705, 0.1888, 0.6895], ["O", 0.636, 0.8635, 0.6365], ["Ta", 0.8387, 0.6125, 0.836], ["Ta", 0.3381, 0.5149, 0.9401], ["O", 0.686, 0.365, 0.6369], ["O", 0.3176, 0.2233, 0.6336], ["O", 0.2445, 0.1635, 0.7425]]}, "structure_after_r2scan": {"lattice_angstrom": [[9.567, 5.524, 0.0], [-9.567, 5.524, 0.0], [0.0, 0.0, 46.972]], "sites_fractional": [["Ga", 0.0061, 0.5066, 0.5963], ["Ga", 0.1711, 0.8361, 0.5982], ["Ga", 0.0039, 0.0058, 0.5984], ["Ga", 0.1677, 0.3388, 0.596], ["Ga", 0.3369, 0.669, 0.5936], ["Ga", 0.3346, 0.1771, 0.5967], ["Ga", 0.5038, 0.5036, 0.5986], ["Ga", 0.6647, 0.8409, 0.5988], ["Ga", 0.5042, 0.0118, 0.5981], ["Ga", 0.6713, 0.3417, 0.598], ["Ga", 0.8364, 0.6757, 0.5967], ["Ga", 0.8373, 0.1787, 0.5984], ["N", 0.1706, 0.6726, 0.5822], ["N", 0.3344, 0.0073, 0.5849], ["N", 0.1649, 0.1706, 0.5826], ["N", 0.3384, 0.5009, 0.5831], ["N", 0.5012, 0.843, 0.5836], ["N", 0.5054, 0.3399, 0.5836], ["N", 0.6676, 0.675, 0.5842], ["N", 0.8357, 0.0072, 0.586], ["N", 0.6714, 0.1752, 0.5835], ["N", 0.8383, 0.5086, 0.5843], ["N", 0.0059, 0.8403, 0.5846], ["N", 0.002, 0.339, 0.5826], ["Ga", 0.1666, 0.6675, 0.5414], ["Ga", 0.3335, 0.0008, 0.5428], ["Ga", 0.166, 0.1668, 0.5418], ["Ga", 0.3343, 0.4991, 0.5418], ["Ga", 0.501, 0.8357, 0.5421], ["Ga", 0.501, 0.3345, 0.5423], ["Ga", 0.6662, 0.6677, 0.5426], ["Ga", 0.8339, 0.0013, 0.5432], ["Ga", 0.6675, 0.1679, 0.5423], ["Ga", 0.8338, 0.5008, 0.5424], ["Ga", 0.0013, 0.8347, 0.5426], ["Ga", 0.9999, 0.3336, 0.5418], ["N", 0.0, 0.5, 0.5284], ["N", 0.1667, 0.8333, 0.5284], ["N", 0.0, 0.0, 0.5284], ["N", 0.1667, 0.3333, 0.5284], ["N", 0.3333, 0.6667, 0.5284], ["N", 0.3333, 0.1667, 0.5284], ["N", 0.5, 0.5, 0.5284], ["N", 0.6667, 0.8333, 0.5284], ["N", 0.5, 0.0, 0.5284], ["N", 0.6667, 0.3333, 0.5284], ["N", 0.8333, 0.6667, 0.5284], ["N", 0.8333, 0.1667, 0.5284], ["Ga", 0.0, 0.5, 0.4867], ["Ga", 0.1667, 0.8333, 0.4867], ["Ga", 0.0, 0.0, 0.4867], ["Ga", 0.1667, 0.3333, 0.4867], ["Ga", 0.3333, 0.6667, 0.4867], ["Ga", 0.3333, 0.1667, 0.4867], ["Ga", 0.5, 0.5, 0.4867], ["Ga", 0.6667, 0.8333, 0.4867], ["Ga", 0.5, 0.0, 0.4867], ["Ga", 0.6667, 0.3333, 0.4867], ["Ga", 0.8333, 0.6667, 0.4867], ["Ga", 0.8333, 0.1667, 0.4867], ["N", 0.1667, 0.6667, 0.4731], ["N", 0.3333, 1.0, 0.4731], ["N", 0.1667, 0.1667, 0.4731], ["N", 0.3333, 0.5, 0.4731], ["N", 0.5, 0.8333, 0.4731], ["N", 0.5, 0.3333, 0.4731], ["N", 0.6667, 0.6667, 0.4731], ["N", 0.8333, 1.0, 0.4731], ["N", 0.6667, 0.1667, 0.4731], ["N", 0.8333, 0.5, 0.4731], ["N", 0.0, 0.8333, 0.4731], ["N", 1.0, 0.3333, 0.4731], ["Ga", 0.1667, 0.6667, 0.4315], ["Ga", 0.3333, 1.0, 0.4315], ["Ga", 0.1667, 0.1667, 0.4315], ["Ga", 0.3333, 0.5, 0.4315], ["Ga", 0.5, 0.8333, 0.4315], ["Ga", 0.5, 0.3333, 0.4315], ["Ga", 0.6667, 0.6667, 0.4315], ["Ga", 0.8333, 1.0, 0.4315], ["Ga", 0.6667, 0.1667, 0.4315], ["Ga", 0.8333, 0.5, 0.4315], ["Ga", 0.0, 0.8333, 0.4315], ["Ga", 1.0, 0.3333, 0.4315], ["N", 0.0, 0.5, 0.4178], ["N", 0.1667, 0.8333, 0.4178], ["N", 0.0, 0.0, 0.4178], ["N", 0.1667, 0.3333, 0.4178], ["N", 0.3333, 0.6667, 0.4178], ["N", 0.3333, 0.1667, 0.4178], ["N", 0.5, 0.5, 0.4178], ["N", 0.6667, 0.8333, 0.4178], ["N", 0.5, 0.0, 0.4178], ["N", 0.6667, 0.3333, 0.4178], ["N", 0.8333, 0.6667, 0.4178], ["N", 0.8333, 0.1667, 0.4178], ["Ga", 0.0, 0.5, 0.3762], ["Ga", 0.1667, 0.8333, 0.3762], ["Ga", 0.0, 0.0, 0.3762], ["Ga", 0.1667, 0.3333, 0.3762], ["Ga", 0.3333, 0.6667, 0.3762], ["Ga", 0.3333, 0.1667, 0.3762], ["Ga", 0.5, 0.5, 0.3762], ["Ga", 0.6667, 0.8333, 0.3762], ["Ga", 0.5, 0.0, 0.3762], ["Ga", 0.6667, 0.3333, 0.3762], ["Ga", 0.8333, 0.6667, 0.3762], ["Ga", 0.8333, 0.1667, 0.3762], ["N", 0.1667, 0.6667, 0.3625], ["N", 0.3333, 1.0, 0.3625], ["N", 0.1667, 0.1667, 0.3625], ["N", 0.3333, 0.5, 0.3625], ["N", 0.5, 0.8333, 0.3625], ["N", 0.5, 0.3333, 0.3625], ["N", 0.6667, 0.6667, 0.3625], ["N", 0.8333, 1.0, 0.3625], ["N", 0.6667, 0.1667, 0.3625], ["N", 0.8333, 0.5, 0.3625], ["N", 0.0, 0.8333, 0.3625], ["N", 1.0, 0.3333, 0.3625], ["H", 0.3333, 1.0, 0.3408], ["H", 0.1667, 0.1667, 0.3408], ["H", 0.3333, 0.5, 0.3408], ["H", 0.5, 0.8333, 0.3408], ["H", 0.6667, 0.6667, 0.3408], ["H", 0.6667, 0.1667, 0.3408], ["H", 0.8333, 0.5, 0.3408], ["H", 0.0, 0.8333, 0.3408], ["H", 1.0, 0.3333, 0.3408], ["Ga", 0.996, 0.4909, 0.9992], ["Ga", 0.1621, 0.8268, 0.002], ["Ga", 0.0002, 0.9995, 0.0008], ["Ga", 0.1663, 0.3297, 0.9983], ["Ga", 0.3305, 0.6604, 0.0036], ["Ga", 0.3345, 0.161, 0.9986], ["Ga", 0.499, 0.4988, 0.9997], ["Ga", 0.6661, 0.8279, 0.0022], ["Ga", 0.4967, 0.9934, 0.9999], ["Ga", 0.6644, 0.3248, 0.9999], ["Ga", 0.8315, 0.6617, 0.0002], ["Ga", 0.8306, 0.158, 0.9978], ["N", 0.1605, 0.6575, 0.0144], ["N", 0.3312, 0.9945, 0.0139], ["N", 0.1705, 0.166, 0.0126], ["N", 0.3311, 0.4936, 0.0144], ["N", 0.4989, 0.8288, 0.0143], ["N", 0.4998, 0.331, 0.0123], ["N", 0.6652, 0.6611, 0.0141], ["N", 0.8318, 0.9968, 0.0145], ["N", 0.6645, 0.1574, 0.0134], ["N", 0.8313, 0.4938, 0.0132], ["N", 0.9976, 0.8307, 0.0136], ["N", 0.998, 0.3247, 0.0126], ["Ga", 0.1649, 0.6649, 0.0558], ["Ga", 0.3336, 0.9999, 0.0553], ["Ga", 0.1679, 0.1674, 0.0546], ["Ga", 0.3328, 0.4982, 0.0556], ["Ga", 0.5004, 0.8337, 0.0557], ["Ga", 0.5001, 0.3332, 0.0546], ["Ga", 0.6664, 0.6656, 0.0555], ["Ga", 0.8333, 0.0007, 0.0555], ["Ga", 0.6669, 0.1651, 0.0549], ["Ga", 0.8332, 0.4991, 0.0549], ["Ga", 0.9993, 0.8332, 0.0553], ["Ga", 0.9998, 0.3317, 0.0545], ["N", 0.0, 0.5, 0.0689], ["N", 0.1667, 0.8333, 0.0689], ["N", 0.0, 0.0, 0.0689], ["N", 0.1667, 0.3333, 0.0689], ["N", 0.3333, 0.6667, 0.0689], ["N", 0.3333, 0.1667, 0.0689], ["N", 0.5, 0.5, 0.0689], ["N", 0.6667, 0.8333, 0.0689], ["N", 0.5, 0.0, 0.0689], ["N", 0.6667, 0.3333, 0.0689], ["N", 0.8333, 0.6667, 0.0689], ["N", 0.8333, 0.1667, 0.0689], ["Ga", 0.0, 0.5, 0.1106], ["Ga", 0.1667, 0.8333, 0.1106], ["Ga", 0.0, 0.0, 0.1106], ["Ga", 0.1667, 0.3333, 0.1106], ["Ga", 0.3333, 0.6667, 0.1106], ["Ga", 0.3333, 0.1667, 0.1106], ["Ga", 0.5, 0.5, 0.1106], ["Ga", 0.6667, 0.8333, 0.1106], ["Ga", 0.5, 0.0, 0.1106], ["Ga", 0.6667, 0.3333, 0.1106], ["Ga", 0.8333, 0.6667, 0.1106], ["Ga", 0.8333, 0.1667, 0.1106], ["N", 0.1667, 0.6667, 0.1242], ["N", 0.3333, 1.0, 0.1242], ["N", 0.1667, 0.1667, 0.1242], ["N", 0.3333, 0.5, 0.1242], ["N", 0.5, 0.8333, 0.1242], ["N", 0.5, 0.3333, 0.1242], ["N", 0.6667, 0.6667, 0.1242], ["N", 0.8333, 1.0, 0.1242], ["N", 0.6667, 0.1667, 0.1242], ["N", 0.8333, 0.5, 0.1242], ["N", 0.0, 0.8333, 0.1242], ["N", 1.0, 0.3333, 0.1242], ["Ga", 0.1667, 0.6667, 0.1659], ["Ga", 0.3333, 1.0, 0.1659], ["Ga", 0.1667, 0.1667, 0.1659], ["Ga", 0.3333, 0.5, 0.1659], ["Ga", 0.5, 0.8333, 0.1659], ["Ga", 0.5, 0.3333, 0.1659], ["Ga", 0.6667, 0.6667, 0.1659], ["Ga", 0.8333, 1.0, 0.1659], ["Ga", 0.6667, 0.1667, 0.1659], ["Ga", 0.8333, 0.5, 0.1659], ["Ga", 0.0, 0.8333, 0.1659], ["Ga", 1.0, 0.3333, 0.1659], ["N", 0.0, 0.5, 0.1795], ["N", 0.1667, 0.8333, 0.1795], ["N", 0.0, 0.0, 0.1795], ["N", 0.1667, 0.3333, 0.1795], ["N", 0.3333, 0.6667, 0.1795], ["N", 0.3333, 0.1667, 0.1795], ["N", 0.5, 0.5, 0.1795], ["N", 0.6667, 0.8333, 0.1795], ["N", 0.5, 0.0, 0.1795], ["N", 0.6667, 0.3333, 0.1795], ["N", 0.8333, 0.6667, 0.1795], ["N", 0.8333, 0.1667, 0.1795], ["Ga", 0.0, 0.5, 0.2212], ["Ga", 0.1667, 0.8333, 0.2212], ["Ga", 0.0, 0.0, 0.2212], ["Ga", 0.1667, 0.3333, 0.2212], ["Ga", 0.3333, 0.6667, 0.2212], ["Ga", 0.3333, 0.1667, 0.2212], ["Ga", 0.5, 0.5, 0.2212], ["Ga", 0.6667, 0.8333, 0.2212], ["Ga", 0.5, 0.0, 0.2212], ["Ga", 0.6667, 0.3333, 0.2212], ["Ga", 0.8333, 0.6667, 0.2212], ["Ga", 0.8333, 0.1667, 0.2212], ["N", 0.1667, 0.6667, 0.2348], ["N", 0.3333, 1.0, 0.2348], ["N", 0.1667, 0.1667, 0.2348], ["N", 0.3333, 0.5, 0.2348], ["N", 0.5, 0.8333, 0.2348], ["N", 0.5, 0.3333, 0.2348], ["N", 0.6667, 0.6667, 0.2348], ["N", 0.8333, 1.0, 0.2348], ["N", 0.6667, 0.1667, 0.2348], ["N", 0.8333, 0.5, 0.2348], ["N", 0.0, 0.8333, 0.2348], ["N", 1.0, 0.3333, 0.2348], ["H", 0.3333, 1.0, 0.2565], ["H", 0.1667, 0.1667, 0.2565], ["H", 0.3333, 0.5, 0.2565], ["H", 0.5, 0.8333, 0.2565], ["H", 0.6667, 0.6667, 0.2565], ["H", 0.6667, 0.1667, 0.2565], ["H", 0.8333, 0.5, 0.2565], ["H", 0.0, 0.8333, 0.2565], ["H", 1.0, 0.3333, 0.2565], ["O", 0.9944, 0.6997, 0.9051], ["O", 0.7123, 0.9632, 0.9079], ["O", 0.1914, 0.3607, 0.9587], ["O", 0.5593, 0.9639, 0.7725], ["Ta", 0.3969, 0.1396, 0.9222], ["O", 0.8217, 0.141, 0.9572], ["Ta", 0.1611, 0.5165, 0.7575], ["Ta", 0.6967, 0.9322, 0.7527], ["O", 0.3293, 0.6398, 0.6322], ["O", 0.8334, 0.7004, 0.6357], ["O", 0.307, 0.6216, 0.7371], ["Ta", 0.0011, 0.3585, 0.6628], ["O", 0.6149, 0.8863, 0.7179], ["O", 0.8444, 0.2326, 0.637], ["O", 0.5145, 0.7657, 0.8187], ["O", 0.7444, 0.4442, 0.7443], ["Ta", 0.4219, 0.0527, 0.7828], ["O", 0.7615, 0.5366, 0.6887], ["O", 0.7739, 0.6212, 0.8001], ["Ta", 0.4041, 0.2199, 0.717], ["O", 0.9697, 0.447, 0.9605], ["Ta", 0.8168, 0.3248, 0.9386], ["O", 0.885, 0.0751, 0.7446], ["O", 0.3072, 0.6742, 0.9122], ["O", 0.2355, 0.5761, 0.7983], ["O", 0.6622, 0.7344, 0.682], ["Ta", 0.8261, 0.6468, 0.9223], ["O", 0.7301, 0.0732, 0.8478], ["O", 0.0914, 0.6429, 0.7756], ["O", 0.0734, 0.8132, 0.8029], ["Ta", 0.5141, 0.4464, 0.8799], ["O", 0.986, 0.021, 0.9628], ["O", 0.0932, 0.0499, 0.8468], ["O", 0.3398, 0.8699, 0.8064], ["Ta", 0.0793, 0.8046, 0.76], ["O", 0.3627, 0.4519, 0.9047], ["O", 0.2348, 0.3661, 0.8291], ["O", 0.535, 0.2084, 0.6904], ["O", 0.6643, 0.2785, 0.9622], ["Sm", 0.6149, 0.5431, 0.7599], ["O", 0.0448, 0.5157, 0.6346], ["O", 0.1575, 0.794, 0.9631], ["O", 0.7915, 0.4564, 0.9192], ["O", 0.6607, 0.6, 0.9014], ["O", 0.5349, 0.5153, 0.6377], ["Ta", 0.6043, 0.9627, 0.8162], ["Ta", 0.8244, 0.9628, 0.941], ["O", 0.0551, 0.2428, 0.6824], ["Ta", 0.6796, 0.0813, 0.886], ["O", 0.1902, 0.8172, 0.856], ["Ta", 0.6526, 0.2045, 0.6611], ["Ta", 0.2282, 0.684, 0.656], ["O", 0.8247, 0.6551, 0.9618], ["O", 0.2657, 0.9202, 0.7551], ["O", 0.4776, 0.5597, 0.8548], ["O", 0.8843, 0.7639, 0.851], ["Ta", 0.3836, 0.5618, 0.821], ["O", 0.5008, 0.3229, 0.9115], ["Ta", 0.1694, 0.7035, 0.8161], ["Sm", 0.0743, 0.9065, 0.8844], ["O", 0.4911, 0.9079, 0.8665], ["Ta", 0.6905, 0.6078, 0.661], ["O", 0.4575, 0.5021, 0.7934], ["Ta", 0.8705, 0.4957, 0.7165], ["Ta", 0.3049, 0.8053, 0.9433], ["O", 0.6835, 0.8342, 0.9629], ["Ta", 0.1634, 0.1818, 0.6567], ["O", 0.3535, 0.1436, 0.9604], ["O", 0.6906, 0.0612, 0.6775], ["O", 0.9813, 0.5666, 0.832], ["O", 0.1239, 0.5363, 0.6828], ["O", 0.564, 0.1156, 0.8113], ["O", 0.9961, 0.9189, 0.7623], ["O", 0.2966, 0.9005, 0.9095], ["O", 0.2673, 0.6417, 0.8479], ["O", 0.843, 0.347, 0.6853], ["O", 0.0867, 0.1314, 0.7967], ["Ta", 0.0749, 0.1418, 0.7573], ["O", 0.4593, 0.9479, 0.9609], ["O", 0.1438, 0.3347, 0.759], ["O", 0.5288, 0.0676, 0.6359], ["O", 0.3857, 0.2752, 0.857], ["O", 0.8314, 0.2426, 0.9023], ["O", 0.3224, 0.6567, 0.9638], ["O", 0.6946, 0.7693, 0.7603], ["O", 0.7644, 0.9786, 0.7988], ["Ta", 0.3135, 0.7771, 0.8766], ["O", 0.6704, 0.4573, 0.8562], ["O", 0.1862, 0.8066, 0.6369], ["O", 0.9977, 0.4501, 0.7345], ["O", 0.4816, 0.5219, 0.9607], ["O", 0.5481, 0.1131, 0.905], ["O", 0.4758, 0.4036, 0.7223], ["O", 0.8818, 0.858, 0.9169], ["O", 0.1392, 0.328, 0.6353], ["O", 0.9896, 0.6919, 0.7269], ["O", 0.2357, 0.1021, 0.9052], ["Sm", 0.9237, 0.9045, 0.8105], ["O", 0.3329, 0.1378, 0.8022], ["O", 0.0292, 0.0247, 0.6381], ["Ta", 0.5929, 0.8682, 0.6752], ["Ta", 0.2438, 0.202, 0.8293], ["O", 0.4808, 0.1721, 0.7506], ["O", 0.3992, 0.8055, 0.6766], ["O", 0.2606, 0.1579, 0.6878], ["O", 0.6337, 0.8555, 0.6368], ["Ta", 0.8245, 0.5896, 0.8353], ["Ta", 0.3354, 0.5082, 0.9396], ["O", 0.6799, 0.3562, 0.6373], ["O", 0.3152, 0.2233, 0.6331], ["O", 0.2303, 0.1505, 0.7409]]}, "definitions": "The barrier for holes is the channel's valence edge less the insulator's, and that for electrons is the insulator's conduction edge less the channel's. By our own rule, the glass's valence edge passes over one filled level for every 20 anions, which in oxides usually puts it 0.2 to 0.7 eV under the highest, and with nitrogen can put it further. Its conduction edge passes over up to as many empty levels that are spread over fewer than ten atoms.", "run_times": ["r²SCAN and HSE06 on the channel's crystal in our DFT code (4 atoms): 11 s on 16 vCPUs (Intel Xeon).", "melt, quench and vibrations of the glass with PET-MAD, 6 runs (102 atoms): 1,715 to 2,418 s each on 4 vCPUs (AMD EPYC).", "r²SCAN relaxation of the glass in our DFT code, 6 runs (102 atoms): 250 to 516 s each on 16 vCPUs (AMD EPYC, Intel Xeon).", "levels of the glass in our DFT code, once with HSE06 and twice with dielectric-dependent PBE0, 6 runs (102 atoms): 305 to 469 s each on 16 vCPUs (AMD EPYC, Intel Xeon).", "melt and quench of the insulator on the channel with PET-MAD, 10 runs (279 atoms): 1,454 to 2,737 s each on 16 vCPUs (AMD EPYC).", "r²SCAN relaxation of the stack in our DFT code, 10 runs (369 atoms): 457 to 1,137 s each on 16 vCPUs (Intel Xeon)."]}